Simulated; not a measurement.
{"material": "amorphous SiO₂/largely crystalline HfO₂ with an oxide layer of 75% B and 25% Hg", "family": "dipole layers between amorphous silica and largely crystalline hafnia", "design": {"dopant": "Hg", "codopant": "B", "share": 75}, "added_cations_1e14_per_cm2": {"B": 5.44, "Hg": 1.81}, "method": "Learned potentials made this structure. NEP89 quenched the two films, and PET-MAD relaxed them, and then, with every mass set to 25 u, melted the middle of the stack at 5000 K, held it at 3200 K for 4.5 ps, cooled it to 1400 K in 9 ps and then to 100 K, and relaxed it. r²SCAN at 500 eV (PAW, Γ point, dipole correction) then relaxed it for up to 12 steps, towards 0.12 eV/Å. Atoms tagged 0 stayed where the potentials put them, and those tagged 2 moved as one body. The undoped stacks' and crystalline oxides' values were calculated beforehand in the DFT code, with the same PAW files. A threshold shift is the vacuum step of a blank, which is the same stack with a layer of HfO₂, less this stack's.", "check_against_measurements": "This method missed its check: for six elements, differences between mean shifts were 0.32 V off, where 0.25 was allowed and predicting no change gives 0.44. That supports a large change's direction, and not its size. The other quantities are unchecked. No measured shift was compared for B. No measured shift was compared for Hg.", "limits": "There is no silicon channel, gate metal or fixed charge, and the layer was put at the interface by hand. The potentials have no explicit long-range electrostatics. PET-MAD's energies favour large dipoles more than r²SCAN's do, so it probably exaggerates differences between layers. The slab's free faces can set its gap. The melt's height is fixed by an assumed volume for each oxide, which the added thickness mostly repeats.", "note": "This is one small glass. Its step scatters from glass to glass by 0.6 to 1.2 V, depending on the layer, so only the mean of many is a prediction. A state's shares are as the DFT code divides it among the atoms, and another division would give other shares.", "zero_of_the_shifts": "The blank only adds HfO₂ to HfO₂, which should shift nothing, yet its vacuum step lies 0.26 ± 0.05 V from that of the stack with no layer, for an unknown cause. So the zero of these shifts is unsure by about that much, and those from the blank were mostly more negative than the measured ones.", "threshold_shift_of_all_cells_V": {"mean": -0.563, "standard_error": 0.1, "cells": 96, "mean_from_the_stack_with_no_layer": -0.303}, "r2SCAN": {"vacuum_step_hafnia_less_silica_eV": -2.643, "slab_gap_eV": 1.244, "highest_filled_state_shares": {"Si": 0.05, "O": 0.95, "Hf": 0.0, "Hg": 0.0, "B": 0.0}, "lowest_empty_state_shares": {"Si": 0.0, "O": 0.46, "Hf": 0.09, "Hg": 0.45, "B": 0.0}, "threshold_shift_V": 1.791, "largest_force_left_eV_per_angstrom": 0.125, "dopants": {"B": {"effective_coordination_number": 2.97, "oxygen_bond_angstrom": 1.373, "share_of_its_oxygens_on_Si": 0.47, "share_of_its_oxygens_on_Hf": 0.47}, "Hg": {"effective_coordination_number": 3.23, "oxygen_bond_angstrom": 2.228, "share_of_its_oxygens_on_Si": 0.12, "share_of_its_oxygens_on_Hf": 0.88}}, "Si_O_Si_bridges": 43, "oxygens_on_one_Si": 11, "O_O_bonds": 0}, "structure_from_the_learned_potentials": {"cell_angstrom": [10.5, 10.5, 29.0], "elements": "Si O Si O O O O O O Si O O O O Si Si O Si O Si O O O O Si O Si Si O O Si O O Si Si Si O O O Si O Si O O O Si Si Si Si O O O O O O O O O O O Si Si O O Si O O Si O O O O O O O Hf Hf O O Hf O O O Hf O O Hf O Hf O O Hf O Hf O O Hf Hf O O Hf O O Hf O O O O Hf Hf Hf O O O O O Hf O Hf O O O O O O O O Hf Hf O O O Hf Hf Hf O O O O O O Hf Hf O O Hg O O O B O B B Hg B B O O O O O O B", "tags": "0001010000110101000111100111100111110110010100100001100100011101111000111121211111212121212121111122121121212222111221222221121112212212122212221111111111111111111", "positions_angstrom": [[9.522, 5.212, 6.514], [1.116, 10.161, 7.724], [8.882, 2.516, 6.507], [0.918, 8.738, 10.062], [2.77, 6.05, 5.681], [7.193, 3.874, 12.593], [8.828, 3.955, 5.73], [6.67, 3.954, 9.08], [2.35, 8.626, 5.799], [1.227, 9.735, 6.135], [0.259, 8.473, 12.572], [0.303, 6.734, 14.502], [7.623, 1.512, 6.24], [4.448, 8.266, 10.173], [9.323, 7.994, 6.453], [3.176, 4.521, 9.285], [2.025, 3.406, 5.419], [4.542, 7.228, 8.964], [2.175, 1.933, 7.47], [10.444, 1.541, 10.916], [8.986, 0.832, 10.73], [0.463, 1.577, 9.394], [0.217, 2.993, 11.505], [5.944, 7.46, 8.146], [6.15, 8.318, 6.766], [5.329, 8.778, 12.539], [0.23, 8.322, 14.183], [10.164, 7.774, 9.557], [2.896, 0.485, 9.576], [8.635, 5.38, 7.881], [1.447, 2.0, 6.012], [6.791, 10.118, 10.765], [6.015, 2.482, 11.048], [4.726, 5.558, 13.138], [10.236, 5.401, 13.738], [0.179, 4.706, 10.752], [1.71, 0.561, 5.292], [4.116, 3.18, 9.54], [3.949, 6.635, 12.219], [3.375, 7.465, 6.25], [9.518, 6.581, 5.671], [6.444, 9.931, 12.34], [7.717, 8.217, 6.346], [4.214, 5.759, 9.59], [3.365, 7.484, 7.875], [2.111, 4.739, 6.395], [1.193, 9.284, 11.541], [8.258, 4.146, 8.857], [6.875, 0.624, 7.406], [3.033, 4.495, 7.691], [9.944, 7.774, 7.96], [7.793, 9.589, 13.15], [0.306, 5.356, 12.26], [5.924, 9.937, 6.858], [8.842, 2.826, 8.105], [8.87, 8.667, 10.097], [4.935, 7.755, 5.794], [0.576, 4.932, 6.893], [10.242, 9.147, 5.765], [10.484, 6.296, 10.035], [8.215, 10.141, 9.913], [5.683, 2.735, 9.453], [5.98, 1.523, 8.398], [0.865, 0.397, 11.778], [4.082, 8.164, 11.73], [9.123, 4.287, 10.207], [6.308, 5.924, 13.444], [1.67, 0.915, 8.622], [10.326, 1.927, 6.135], [8.086, 10.448, 8.251], [1.767, 4.476, 10.077], [4.422, 0.08, 15.061], [9.35, 8.906, 14.781], [0.024, 1.378, 18.335], [1.402, 4.624, 23.704], [1.873, 0.682, 14.737], [8.408, 6.068, 22.174], [8.154, 0.749, 19.948], [6.354, 7.485, 19.02], [10.082, 10.219, 19.603], [5.44, 1.694, 17.61], [1.429, 0.351, 20.132], [6.651, 2.233, 21.698], [9.617, 3.262, 18.079], [1.396, 2.18, 23.641], [8.336, 5.958, 20.066], [3.151, 3.476, 23.28], [1.49, 6.128, 20.056], [6.652, 3.483, 23.284], [0.54, 8.628, 18.897], [4.906, 9.874, 23.701], [2.114, 1.286, 18.454], [10.149, 7.476, 21.683], [3.0, 4.956, 19.455], [8.673, 8.754, 19.88], [2.365, 1.209, 16.509], [4.466, 5.858, 16.403], [4.821, 9.962, 16.929], [6.656, 10.203, 21.887], [8.408, 9.88, 23.698], [6.786, 9.183, 19.917], [3.156, 4.947, 21.889], [1.404, 9.275, 14.792], [7.091, 7.77, 17.03], [10.152, 10.202, 21.877], [5.275, 3.598, 18.932], [3.15, 2.226, 21.693], [7.809, 3.472, 18.872], [4.906, 0.817, 22.178], [10.155, 8.729, 23.267], [1.403, 0.814, 22.166], [10.144, 2.23, 21.687], [5.328, 0.439, 20.074], [10.358, 4.992, 18.343], [8.885, 7.271, 17.563], [8.404, 2.188, 23.65], [4.906, 6.065, 22.177], [4.596, 3.8, 16.643], [3.157, 8.728, 23.271], [6.666, 7.481, 21.692], [3.159, 7.474, 21.688], [3.157, 10.199, 21.88], [4.9, 4.626, 23.709], [4.875, 7.978, 16.616], [8.593, 5.457, 13.735], [1.405, 7.432, 23.636], [3.373, 10.021, 18.285], [6.497, 1.918, 19.468], [9.978, 6.822, 19.164], [8.415, 7.437, 23.649], [6.654, 4.953, 21.895], [6.398, 5.778, 17.173], [8.403, 0.821, 22.172], [1.404, 6.06, 22.17], [6.592, 5.413, 19.192], [4.898, 2.183, 23.654], [3.103, 5.936, 17.785], [4.91, 7.433, 23.647], [8.405, 4.631, 23.705], [10.154, 4.947, 21.884], [4.797, 5.765, 20.104], [6.66, 8.73, 23.277], [10.151, 3.477, 23.276], [1.406, 9.874, 23.691], [9.398, 3.014, 16.181], [2.758, 8.45, 19.69], [7.078, 8.735, 15.27], [6.613, 9.708, 17.887], [0.232, 4.119, 14.581], [7.386, 5.08, 13.254], [2.753, 9.065, 12.004], [6.013, 3.482, 12.005], [10.281, 2.962, 15.126], [3.285, 1.424, 11.315], [8.052, 9.068, 14.394], [4.574, 0.695, 13.858], [4.821, 4.106, 12.351], [5.672, 0.71, 13.054], [0.279, 1.765, 14.684], [2.433, 3.132, 18.924], [3.959, 5.564, 14.546], [3.404, 1.346, 13.432], [5.048, 3.036, 17.614]]}, "structure_after_r2SCAN": {"cell_angstrom": [10.5, 10.5, 29.0], "elements": "Si O Si O O O O O O Si O O O O Si Si O Si O Si O O O O Si O Si Si O O Si O O Si Si Si O O O Si O Si O O O Si Si Si Si O O O O O O O O O O O Si Si O O Si O O Si O O O O O O O Hf Hf O O Hf O O O Hf O O Hf O Hf O O Hf O Hf O O Hf Hf O O Hf O O Hf O O O O Hf Hf Hf O O O O O Hf O Hf O O O O O O O O Hf Hf O O O Hf Hf Hf O O O O O O Hf Hf O O Hg O O O B O B B Hg B B O O O O O O B", "tags": "0001010000110101000111100111100111110110010100100001100100011101111000111121211111212121212121111122121121212222111221222221121112212212122212221111111111111111111", "positions_angstrom": [[9.522, 5.212, 6.514], [1.116, 10.161, 7.724], [8.882, 2.516, 6.507], [0.873, 8.708, 10.096], [2.77, 6.05, 5.681], [7.217, 3.901, 12.554], [8.828, 3.955, 5.73], [6.67, 3.954, 9.08], [2.35, 8.626, 5.799], [1.227, 9.735, 6.135], [0.131, 8.471, 12.613], [0.311, 6.641, 14.499], [7.623, 1.512, 6.24], [4.415, 8.239, 10.203], [9.323, 7.994, 6.453], [3.179, 4.513, 9.284], [2.025, 3.406, 5.419], [4.542, 7.228, 8.964], [2.175, 1.933, 7.47], [10.454, 1.504, 10.936], [9.012, 0.766, 10.746], [0.478, 1.558, 9.422], [0.212, 2.96, 11.511], [5.944, 7.46, 8.146], [6.15, 8.318, 6.766], [5.269, 8.82, 12.551], [0.134, 8.222, 14.214], [10.137, 7.741, 9.554], [2.919, 0.468, 9.543], [8.635, 5.38, 7.881], [1.447, 2.0, 6.012], [6.806, 10.091, 10.789], [6.082, 2.447, 11.021], [4.665, 5.435, 13.139], [10.179, 5.337, 13.741], [0.174, 4.671, 10.748], [1.71, 0.561, 5.292], [4.128, 3.178, 9.547], [3.971, 6.617, 12.3], [3.375, 7.465, 6.25], [9.518, 6.581, 5.671], [6.454, 9.906, 12.355], [7.717, 8.217, 6.346], [4.213, 5.758, 9.596], [3.365, 7.484, 7.875], [2.111, 4.739, 6.395], [1.122, 9.226, 11.583], [8.258, 4.146, 8.857], [6.875, 0.624, 7.406], [3.033, 4.495, 7.691], [9.944, 7.774, 7.96], [7.757, 9.461, 13.205], [0.248, 5.306, 12.268], [5.924, 9.937, 6.858], [8.842, 2.826, 8.105], [8.829, 8.619, 10.086], [4.935, 7.755, 5.794], [0.576, 4.932, 6.893], [10.242, 9.147, 5.765], [10.472, 6.274, 10.045], [8.216, 10.111, 9.905], [5.688, 2.733, 9.442], [5.98, 1.523, 8.398], [0.878, 0.352, 11.796], [4.048, 8.133, 11.758], [9.122, 4.262, 10.206], [6.21, 5.783, 13.651], [1.67, 0.915, 8.622], [10.326, 1.927, 6.135], [8.086, 10.448, 8.251], [1.77, 4.462, 10.089], [4.386, -0.116, 14.987], [9.194, 8.614, 14.883], [0.172, 0.822, 18.248], [1.585, 4.049, 23.578], [1.926, 0.547, 14.62], [8.59, 5.494, 22.048], [8.329, 0.173, 19.836], [6.585, 6.919, 18.857], [10.27, 9.666, 19.476], [5.706, 1.144, 17.394], [1.625, -0.215, 19.999], [6.833, 1.659, 21.572], [9.794, 2.708, 17.973], [1.578, 1.606, 23.515], [8.523, 5.397, 19.939], [3.334, 2.902, 23.154], [1.687, 5.563, 19.932], [6.835, 2.908, 23.158], [0.747, 8.06, 18.79], [5.088, 9.3, 23.574], [2.297, 0.77, 18.313], [10.332, 6.901, 21.557], [3.213, 4.393, 19.364], [8.87, 8.189, 19.775], [2.265, 1.105, 16.403], [4.646, 5.331, 16.262], [5.124, 9.456, 16.642], [6.838, 9.628, 21.761], [8.591, 9.306, 23.572], [6.987, 8.606, 19.817], [3.338, 4.372, 21.762], [1.265, 9.204, 14.833], [7.269, 7.272, 16.912], [10.334, 9.628, 21.751], [5.478, 3.036, 18.714], [3.333, 1.651, 21.567], [8.001, 2.908, 18.78], [5.088, 0.243, 22.052], [10.338, 8.155, 23.14], [1.586, 0.24, 22.04], [10.327, 1.655, 21.561], [5.478, -0.096, 19.963], [10.529, 4.441, 18.225], [9.058, 6.773, 17.451], [8.586, 1.613, 23.524], [5.088, 5.491, 22.051], [4.887, 3.256, 16.394], [3.339, 8.154, 23.145], [6.848, 6.907, 21.566], [3.341, 6.9, 21.562], [3.34, 9.624, 21.754], [5.082, 4.052, 23.582], [5.062, 7.427, 16.49], [8.532, 5.501, 13.779], [1.587, 6.858, 23.51], [3.579, 9.584, 17.956], [6.679, 1.318, 19.292], [10.161, 6.264, 19.033], [8.598, 6.863, 23.523], [6.837, 4.379, 21.769], [6.615, 5.262, 17.017], [8.586, 0.247, 22.046], [1.587, 5.486, 22.044], [6.799, 4.84, 19.022], [5.081, 1.609, 23.528], [3.345, 5.329, 17.678], [5.093, 6.859, 23.521], [8.587, 4.057, 23.579], [10.337, 4.373, 21.758], [5.027, 5.179, 19.982], [6.843, 8.156, 23.15], [10.333, 2.903, 23.15], [1.589, 9.3, 23.565], [9.508, 2.556, 16.086], [2.935, 7.973, 19.464], [6.93, 8.756, 15.367], [6.789, 9.18, 17.868], [0.065, 4.045, 14.608], [7.344, 5.048, 13.311], [2.676, 8.964, 12.065], [6.057, 3.466, 11.945], [10.313, 2.774, 14.989], [3.321, 1.328, 11.299], [7.939, 8.968, 14.463], [4.628, 0.615, 13.855], [4.852, 4.079, 12.24], [5.788, 0.698, 13.143], [0.417, 1.713, 14.386], [2.63, 2.569, 18.912], [3.832, 5.212, 14.488], [3.492, 1.286, 13.393], [5.31, 2.492, 17.384]]}, "run_times": ["melt and quench of 2 cells with the learned potential PET-MAD, 64 runs (163 atoms): 2,008 to 6,392 s each on 4 vCPUs (AMD EPYC, Intel Xeon).", "r²SCAN relaxation, 120 runs (163 atoms): 135 to 1,587 s each on 16 vCPUs (AMD EPYC, Intel Xeon).", "HSE06 single point, 3 runs (163 atoms): 745 to 1,022 s each on 16 vCPUs (Intel Xeon)."]}